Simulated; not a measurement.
{"formula": "Na3NbS4", "space_group": "Fdd2", "property": "surface energy and band edges", "of": {"face": "(1 1 0)", "termination": "Na, with half a plane of Na at 0.13 Å and Na at 0.36 Å beneath it as cut"}, "method": {"name": "r²SCAN on a slab", "program": "dft"}, "notes": ["The cut isn't flat, but goes round some atoms.", "The cut breaks 18.0 Na–S (2.81 to 3.39 Å) bonds per nm², for the two new faces together.", "The slab is bare and stoichiometric. A learned potential (PET-OMat) chose its cut and starting positions, from which r²SCAN relaxed it, with its middle held.", "The remaining notes are on the crystal's structure and ground state.", "The gap in r²SCAN is typically 20 to 30% too narrow, by our tests."], "caution": "Some of these results are doubtful; see the notes after them.", "values": {"surface_energy_J_per_m2": null, "ionisation_energy_eV": null, "electron_affinity_eV": null}, "structure": {"cell": {"a": 27.14, "b": 28.484, "c": 7.907}, "sites": [["Na", "8a", 0, 0, 0], ["Na", "8a", 0, 0, 0.4836], ["Na", "16b", 0.0029, 0.2467, 0.0143], ["Na", "16b", 0.0261, 0.3771, 0.7277], ["Na", "16b", 0.0938, 0.1442, 0.366], ["Na", "16b", 0.1101, 0.3437, 0.1552], ["Na", "16b", 0.1209, 0.4725, 0.2219], ["Nb", "16b", 0.0105, 0.1147, 0.7974], ["Nb", "16b", 0.1233, 0.007, 0.293], ["S", "16b", -0.0005, 0.3446, 0.0532], ["S", "16b", 0.0504, 0.1586, 0.9959], ["S", "16b", 0.0547, 0.0487, 0.7443], ["S", "16b", 0.0564, 0.0536, 0.2486], ["S", "16b", 0.0645, 0.4062, 0.4069], ["S", "16b", 0.0753, 0.2869, 0.7444], ["S", "16b", 0.0833, 0.2497, 0.2959], ["S", "16b", 0.0962, 0.4359, 0.8888]], "relaxed_in": "r²SCAN", "starting_structure": "a calculated one from the Materials Project", "slab": {"atoms": 192, "thickness_A": 29.5, "surface_cell": {"a": 7.91, "b": 19.67, "gamma": 90.0}}}, "ground_state": {"method": "r²SCAN", "program": "dft", "energy_above_hull_meV_per_atom": 0, "magnetic_order": "none"}, "notes_on_the_results": {"notes": ["More than 3.5 Å below the face, neighbouring atoms move 0.9 Å against each other as the slab relaxes, so it may no longer be a piece of this crystal. So its figures are unreliable, and none is given as a value."], "on_the_method": {"known_error": "None applies, since it gives no value."}}, "run_times": {"this_property": ["The learned potential PET-OMat, first guess at the structure, which DFT may not use (64 atoms): 13 s on 4 vCPUs (Intel Xeon).", "The learned potential PET-OMat, screening and relaxations of candidate slabs, 4 runs: from 3.8 min (at most 128 atoms, 1 face) to 19 min (at most 200 atoms, 7 faces) on 16 vCPUs, summing to 34 min.", "r²SCAN relaxation in a fixed cell, 7 runs (cell with vacuum): from 95 s (64 atoms, 6 k-points, 6 steps) to 6.3 min (192 atoms, 3 k-points, 8 steps) on 16 vCPUs (Intel Xeon), summing to 21 min.", "r²SCAN single point, 14 runs: from 17 s (64 atoms, 2 k-points, cell with vacuum) to 5.3 min (192 atoms, 6 k-points, cell with vacuum) on 16 vCPUs (Intel Xeon), summing to 24 min.", "r²SCAN single point with band energies, 4 runs: from 27 s (64 atoms, 12 k-points, bands at 1 k-point) to 15 min (192 atoms, 6 k-points, bands at 10 k-points, cell with vacuum) on 16 vCPUs (Intel Xeon), summing to 30 min.", "HSE06 single point with band energies (64 atoms, 3 k-points, bands at 1 k-point): 86 s on 32 vCPUs (Intel Xeon).", "HSE06 single point, 2 runs (64 atoms, 2 k-points, cell with vacuum): 72 s to 2.8 min each on 16 vCPUs (Intel Xeon).", "Together these used 31 vCPU-hours.", "These runs were for 4 cuts of its faces together."]}}